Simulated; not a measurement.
{"formula": "Sc3In3TiS8", "space_group": "R-3m", "property": "plasma frequency and Fermi velocity", "method": {"name": "r²SCAN", "program": "The DFT code and BoltzTraP2 26.3.1", "known_error": "In our tests on 28 metals, its plasma frequencies missed the measured ones by 13% in the median and were mostly too high, most of all in the magnets Fe and FeSn, at 1.7 and 2.6 times the measured."}, "notes": ["BoltzTraP2 interpolated the bands from 3894 irreducible k-points. The sums over the Fermi surface are at 300 K, without spin–orbit coupling. The plasma frequency is Drude's, unscreened. All electrons are taken to have one mean free path λ, which isn't calculated. Correlations that make electrons heavier are left out."], "caution": "Some of these results are doubtful; see the notes after them.", "structure": {"cell": {"a": 7.357, "c": 22.138}, "sites": [["Sc", "9d", 0.5, 0, 0.5], ["In", "9e", 0.5, 0, 0], ["Ti", "3b", 0, 0, 0.5], ["S", "6c", 0, 0, 0.2313], ["S", "18h", 0.1592, 0.8408, 0.5638]], "relaxed_in": "r²SCAN", "starting_structure": "a calculated one from the Alexandria database"}, "values": {"plasma_frequency_eV": 0.32, "rms_fermi_velocity_1e5_m_per_s": 2.1, "resistivity_times_mean_free_path_1e-16_ohm_m2": null, "lowest_plasma_frequency_eV": 0.26, "highest_plasma_frequency_eV": 0.41, "resistivity_times_mean_free_path_along_best_axis_1e-16_ohm_m2": 871, "resistivity_times_mean_free_path_along_worst_axis_1e-16_ohm_m2": null}, "ground_state": {"method": "r²SCAN", "program": "dft", "energy_above_hull_meV_per_atom": 56, "magnetic_order": "none"}, "notes_on_the_results": {"notes": ["The plasma frequency is 0.26 eV in the ab plane and 0.41 along c, with a root mean square of 0.32. On their own k-mesh, these sums have 0.020 states per eV and atom at the Fermi level.", "The resistivity times λ is 1400 × 10⁻¹⁶ Ω m² in the ab plane and 871 along c, with a harmonic mean of 1200. A product of over 999 isn't given as a value, since it is only rough, and the k-mesh's noise can make it far too low.", "In this method it has few carriers, whose number rests on a slight overlap of the bands, so these figures are only rough.", "The remaining notes are on the crystal's structure and ground state.", "The ground state's bands, in r²SCAN, touch or overlap only slightly, and that functional can close a real gap."]}, "run_times": {"this_property": ["r²SCAN single point with band energies, 13 runs (15 atoms, 162 k-points): from 8 s (bands at 32 k-points) to 92 s (bands at 1,183 k-points) on 16 vCPUs (AMD EPYC), summing to 8.8 min.", "BoltzTraP2, band interpolation and Boltzmann transport, 5 runs (15 atoms, 4 bands): from 3 s (32 irreducible k-points) to 8 s (1,183 irreducible k-points) on 4 vCPUs (AMD EPYC), summing to 21 s.", "BoltzTraP2, band interpolation and Boltzmann transport (15 atoms, 4 bands, 3,894 irreducible k-points): 72 s on 32 vCPUs (AMD EPYC).", "Together these used 3.0 vCPU-hours."]}}